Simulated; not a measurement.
{"formula": "Y4Sc3", "space_group": "I4/mmm", "property": "relaxed structure and formation energy", "method": {"name": "r²SCAN", "program": "dft", "known_error": "On alloys and other crystals with few anions or none in our tests, it missed measured formation enthalpies by 0.05 eV per atom and volumes by 1.5% on average. Its competing phases and elements may have used any of our builds. Put on one zero, their energies agreed within 0.13 meV per atom in nine of ten, but about one magnetic run in fifty ended in another state."}, "notes": ["A learned potential took the relaxation's first steps, and DFT finished it. No distortion of lower symmetry was looked for, except any that an order of spins or orbitals brings, so the crystal may be unstable against one.", "The hull is built from a list of measured and predicted phases of these elements, in the same method. Most of those were relaxed by a learned potential and then loosely by DFT, which in a few left the potential's cell as it was.", "In our tests the cohesive energies of 22 transition metals missed by 0.4 eV per atom on average, and a compound carries its elements' errors in proportion.", "The states at the Fermi level are averaged over about 0.1 eV.", "A label such as Y1 counts that element's sites, in the structure's order.", "The formation energy is relative to hcp Y (ferromagnetic in r²SCAN, unlike the real metal; the moments lower that metal by about 40 meV per Y atom) and hcp Sc (ferromagnetic in r²SCAN, unlike the real metal; the moments lower that metal by about 40 meV per Sc atom).", "Our list of phases has no other structure of this formula, so none was compared.", "r²SCAN can give a metal moments that are too large, or that the real one lacks, and can choose the wrong order."], "caution": "Some of these results are doubtful; see the notes after them.", "structure": {"cell": {"a": 3.623, "c": 31.838}, "sites": [["Y", "4e", 0, 0, 0.1486], ["Y", "4e", 0, 0, 0.4279], ["Sc", "2a", 0, 0, 0], ["Sc", "4e", 0, 0, 0.2808]], "relaxed_in": "r²SCAN", "before_relaxation": {"source": "a calculated one from the Alexandria database", "space_group": "I4/mmm", "cell": {"a": 3.467, "c": 33.603}, "sites": [["Y", "4e", 0, 0, 0.1479], ["Y", "4e", 0, 0, 0.4297], ["Sc", "2a", 0, 0, 0], ["Sc", "4e", 0, 0, 0.2815]]}}, "values": {"formation_energy_eV_per_atom": 0.079, "energy_above_hull_meV_per_atom": 79, "cohesive_energy_eV_per_atom": 4.0, "band_gap_eV": 0.0, "states_at_fermi_level_per_eV_per_atom": 1.06, "unenhanced_sommerfeld_coefficient_mJ_per_K2_per_mol_of_atoms": 2.49, "density_g_per_cm3": 3.9, "volume_Å3_per_atom": 29.85, "magnetic_order": "ferrimagnetic", "kind_of_order_is_decided_in_this_method": true, "net_moment_μB_per_formula_unit": 0.64, "dimensions_of_bonding": 3, "is_polar": false, "nearest_neighbours_Å": {"Sc–Sc": 3.23, "Y–Sc": 3.41}, "neighbours": {"Y1": "4 Sc at 3.41 Å and 8 Y (4 at 3.54 and 4 at 3.62 Å) [cuboctahedron]", "Y2": "4 Sc at 3.44 Å and 8 Y (4 at 3.54 and 4 at 3.62 Å) [cuboctahedron]", "Sc1": "8 Y at 3.44 Å and 4 Sc at 3.62 Å [cuboctahedron]", "Sc2": "8 Sc (4 at 3.23 and 4 at 3.62 Å) and 4 Y at 3.41 Å [cuboctahedron]"}, "lowest_mixture_of_other_formulas": [{"formula": "Y", "share_of_atoms": 0.571}, {"formula": "Sc", "share_of_atoms": 0.429}], "energy_above_that_mixture_meV_per_atom": 79}, "notes_on_the_results": {"notes": ["In its magnetic order, a distortion shifts atoms by up to 0.06 Å, which is averaged out in the structure that is given."]}, "run_times": {"relaxation_and_ground_state": ["The learned potential PET-MAD, first guess at the structure, which DFT may not use (7 atoms): 12 s on 4 vCPUs (Intel Xeon).", "r²SCAN single point, 9 runs: from 11 s (7 atoms, 200 k-points, light settings) to 76 s (14 atoms, 100 k-points, spin-polarised, light settings) on 4 vCPUs (Intel Xeon), summing to 6.3 min.", "r²SCAN single point, 2 runs (14 atoms, spin-polarised): 19 s (200 k-points) and 85 s (100 k-points, light settings) on 16 vCPUs.", "r²SCAN relaxation, 2 runs (spin-polarised): 15 s (7 atoms, 256 k-points, 6 steps) and 49 s (14 atoms, 128 k-points, 5 steps) on 16 vCPUs.", "r²SCAN single point (14 atoms, 100 k-points, spin-polarised, light settings): 40 s on 16 vCPUs (Intel Xeon).", "r²SCAN single point with band energies (14 atoms, 200 k-points, bands at 96 k-points, spin-polarised): 63 s on 16 vCPUs (Intel Xeon).", "Together these used 98 vCPU-minutes."]}}